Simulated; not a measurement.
{"formula": "KSrHgBi", "space_group": "F-43m", "property": "orbital make-up of the electronic states", "method": {"name": "r²SCAN+rVV10, with Löwdin's projections of the states", "program": "our DFT code", "known_error": "In our tests on 61 crystals, our DFT code and VASP agreed within 0.05 eV on a centre and 1 point on a share nine times in ten, but another choice of orbitals often changes a share by 10 to 60% of itself, and typically moves a centre by 0.1 eV, or by 0.3 for an early metal's d and 0.7 for a metal's p."}, "notes": ["Our DFT code projects the states on free atoms' orbitals, made orthogonal by Löwdin's method, and our own script averages over energy, so counts and shares are approximate.", "A shell's centre is the mean energy of the middle 80% of its filled states, over all its element's atoms, and its marks are the means around their 10% and 90% points. Its count includes its share of the bonds, so a formally empty shell has one too.", "Energies are from the valence-band top, and states are counted down to −17 eV. A shell may have gaps between its marks, so its centre is a mean and needn't be a level. Weight in a distant band can pull a mark far out, and the centre too.", "The shares of the highest filled and the lowest empty state are means over any states that are degenerate with them. Those within 0.3 eV can differ, since a flatter band nearby can outweigh that state.", "The empty d shell of Sr is projected on for the shares, and not for the counts.", "The d shell of Sr is wide enough to take in part of the neighbours' states, so its weight in the filled states can be too high.", "These states are calculated without spin–orbit coupling, which would split Bi 6p and Hg 5d, and could mix or swap the make-up of the band edges.", "The remaining notes are on the crystal's structure and ground state.", "The ground state's two gaps alone don't show whether spin–orbit coupling has inverted the bands.", "Without spin–orbit coupling, the gap in r²SCAN+rVV10 of a compound of Pb, Bi or Po can be far wider than the real one, as it is in PbTe and Bi₂Te₃.", "With spin–orbit coupling a gap in r²SCAN+rVV10 is usually too narrow, unless the bands are inverted, so it needn't be nearer the real one than the gap without."], "caution": "Some of these results are doubtful; see the notes after them.", "values": {"filled_shells": {"K 3p": {"electrons_per_atom": 6.0, "centre_eV": -14.38, "lower_mark_eV": -14.4, "upper_mark_eV": -14.4}, "Hg 5d": {"electrons_per_atom": 10.0, "centre_eV": -7.08, "lower_mark_eV": -7.1, "upper_mark_eV": -7.0}, "Bi 6s": {"electrons_per_atom": 1.8, "centre_eV": -9.7, "lower_mark_eV": -9.8, "upper_mark_eV": -9.1}, "Bi 6p": {"electrons_per_atom": 4.7, "centre_eV": -0.95, "lower_mark_eV": -2.2, "upper_mark_eV": -0.4}}, "shares_within_0.3_eV_of_the_valence_band_top_percent": {"Bi 6p": 64, "Sr 4d": 10, "the rest": 26}, "shares_within_0.3_eV_of_the_conduction_band_bottom_percent": {"Sr 4d": 31, "Bi 6s": 8, "Bi 6p": 6, "the rest": 55}, "shares_of_the_highest_filled_state_percent": {"Bi 6p": 64, "Sr 4d": 3, "the rest": 33}, "shares_of_the_lowest_empty_state_percent": {"Bi 6s": 10, "Bi 6p": 4, "the rest": 86}}, "structure": {"cell": {"a": 8.12}, "sites": [["K", "4a", 0, 0, 0], ["Sr", "4b", 0.5, 0.5, 0.5], ["Hg", "4c", 0.25, 0.25, 0.25], ["Bi", "4d", 0.75, 0.75, 0.75]], "relaxed_in": "r²SCAN+rVV10", "starting_structure": "a calculated one from the Open Quantum Materials Database"}, "ground_state": {"method": "r²SCAN+rVV10", "program": "our DFT code", "energy_above_hull_meV_per_atom": 0, "magnetic_order": "none"}, "notes_on_the_results": {"notes": ["The highest energy at which K 3p holds most of the states is −14.36 eV, and the next band begins 4.40 eV above that.", "The rest of the states lies in shells that aren't named, such as most elements' outer s, or in no orbital, as between the atoms. At the conduction-band bottom it is so large that the named shells are a poor description. Most metals' empty p shells aren't projected on, so their neighbours' counts and shares take in part of that weight."]}, "run_times": {"this_property": ["Our DFT code, r²SCAN+rVV10 single point with density of states, 2 runs (4 atoms, 6×6×6 k-mesh, 12×12×12 k-mesh for the density of states): 21 to 35 s each on 4 vCPUs (Intel Xeon).", "Of these, the runs added for the analysis of the shells (methods run: r²SCAN+rVV10) used 84 vCPU-seconds.", "Of these, the runs added for the analysis of the band edges (methods run: r²SCAN+rVV10) used 2.3 vCPU-minutes.", "A calculation may also rest on runs that weren't added for it."]}}